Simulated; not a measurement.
{"formula": "Mg2MnPd8", "space_group": "C2/m", "property": "relaxed structure and formation energy", "method": {"name": "r²SCAN", "program": "dft", "known_error": "On magnetic metals in our tests, it missed measured formation enthalpies by 0.08 eV per atom and volumes by 2% on average. Its competing phases and elements may have used any of our builds. Put on one zero, their energies agreed within 0.13 meV per atom in nine of ten, but about one magnetic run in fifty ended in another state."}, "notes": ["A learned potential took the relaxation's first steps, and DFT finished it. No distortion of lower symmetry was looked for, except any that an order of spins or orbitals brings, so the crystal may be unstable against one.", "The hull is built from a list of measured and predicted phases of these elements, in the same method. Most of those were relaxed by a learned potential and then loosely by DFT, which in a few left the potential's cell as it was.", "In our tests the cohesive energies of 22 transition metals missed by 0.4 eV per atom on average, and a compound carries its elements' errors in proportion.", "The states at the Fermi level are averaged over about 0.1 eV.", "A label such as Pd1 counts that element's sites, in the structure's order.", "The formation energy is relative to hcp Mg, antiferromagnetic δ-Mn (lower in r²SCAN than its usual form) and fcc Pd (ferromagnetic in r²SCAN, unlike the real metal; the moments lower that metal by about 10 meV per Pd atom).", "Our list of phases has no other structure of this formula, so none was compared.", "r²SCAN can give a metal moments that are too large, or that the real one lacks, and can choose the wrong order."], "structure": {"cell": {"a": 13.966, "b": 4.008, "c": 6.209, "beta": 106.37}, "sites": [["Mg", "4i", 0.2768, 0, 0.3475], ["Mn", "2a", 0, 0, 0], ["Pd", "4i", 0.0946, 0, 0.4544], ["Pd", "4i", 0.1782, 0, 0.9115], ["Pd", "4i", 0.3598, 0, 0.8134], ["Pd", "4i", 0.4583, 0, 0.2725]], "relaxed_in": "r²SCAN", "before_relaxation": {"source": "a calculated one from the Alexandria database", "space_group": "C2/m", "cell": {"a": 14.066, "b": 4.044, "c": 6.267, "beta": 106.51}, "sites": [["Mg", "4i", 0.2771, 0, 0.3477], ["Mn", "2a", 0, 0, 0], ["Pd", "4i", 0.0945, 0, 0.4536], ["Pd", "4i", 0.1778, 0, 0.9114], ["Pd", "4i", 0.36, 0, 0.8141], ["Pd", "4i", 0.4584, 0, 0.2717]]}}, "values": {"formation_energy_eV_per_atom": -0.445, "energy_above_hull_meV_per_atom": 22, "cohesive_energy_eV_per_atom": 4.03, "band_gap_eV": 0.0, "states_at_fermi_level_per_eV_per_atom": 0.45, "unenhanced_sommerfeld_coefficient_mJ_per_K2_per_mol_of_atoms": 1.07, "density_g_per_cm3": 9.51, "volume_Å3_per_atom": 15.16, "magnetic_order": "antiferromagnetic", "kind_of_order_is_decided_in_this_method": true, "net_moment_μB_per_formula_unit": 0.0, "dimensions_of_bonding": 3, "is_polar": false, "nearest_neighbours_Å": {"Mg–Pd": 2.67, "Mn–Pd": 2.7, "Pd–Pd": 2.74}, "neighbours": {"Mg": "10 Pd at 2.67 to 2.80 Å and 2 Mg at 2.99 Å [cuboctahedron]", "Mn": "12 Pd at 2.70 to 2.81 Å [cuboctahedron]", "Pd1": "3 Mg (2 at 2.74 and 1 at 2.80 Å), 8 Pd at 2.75 to 2.85 Å and 1 Mn at 2.76 Å [cuboctahedron]", "Pd2": "3 Mg (1 at 2.67 and 2 at 2.75 Å), 1 Mn at 2.70 Å and 8 Pd at 2.75 to 2.83 Å [cuboctahedron]", "Pd3": "7 Pd at 2.74 to 2.79 Å, 3 Mg (2 at 2.75 and 1 at 2.80 Å) and 2 Mn at 2.81 Å [cuboctahedron]", "Pd4": "1 Mg at 2.70 Å, 9 Pd at 2.74 to 2.85 Å and 2 Mn at 2.79 Å [cuboctahedron]"}, "shortest_distances_of_other_pairs_Å": {"Mg–Mn": 3.86}, "lowest_mixture_of_other_formulas": [{"formula": "MgPd3", "space_group": "I4/mmm", "share_of_atoms": 0.727, "formation_energy_eV_per_atom": -0.471, "structure_is_from": "the Materials Project"}, {"formula": "MnPd2", "space_group": "Pnma", "share_of_atoms": 0.273, "formation_energy_eV_per_atom": -0.454, "structure_is_from": "the Materials Project"}], "energy_above_that_mixture_meV_per_atom": 22}, "run_times": {"relaxation_and_ground_state": ["The learned potential PET-OMat, first guess at the structure, which DFT may not use (11 atoms): 7 s on 4 vCPUs (AMD EPYC).", "r²SCAN single point (11 atoms, 72 k-points, spin-polarised): 20 s on 4 vCPUs (AMD EPYC).", "r²SCAN single point, 12 runs (spin-polarised): from 7 s (11 atoms, 200 k-points, light settings) to 43 s (22 atoms, 120 k-points, light settings) on 16 vCPUs (AMD EPYC), summing to 4.3 min.", "r²SCAN relaxation, 2 runs (spin-polarised): 24 s (11 atoms, 240 k-points, 6 steps) and 62 s (22 atoms, 288 k-points, 4 steps) on 16 vCPUs (AMD EPYC).", "r²SCAN single point with band energies (22 atoms, 288 k-points, bands at 236 k-points, spin-polarised): 1.8 min on 16 vCPUs (AMD EPYC).", "Together these used 2.1 vCPU-hours."]}}